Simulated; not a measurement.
{"formula": "Mg6AgGa3", "space_group": "P2_1/m", "property": "plasma frequency and Fermi velocity", "method": {"name": "r²SCAN", "program": "The DFT code and BoltzTraP2 26.3.1", "known_error": "In our tests on 28 metals, its plasma frequencies missed the measured ones by 13% in the median and were mostly too high, most of all in the magnets Fe and FeSn, at 1.7 and 2.6 times the measured."}, "notes": ["BoltzTraP2 interpolated the bands from 8696 irreducible k-points. The sums over the Fermi surface are at 300 K, without spin–orbit coupling. The plasma frequency is Drude's, unscreened. All electrons are taken to have one mean free path λ, which isn't calculated. Correlations that make electrons heavier are left out."], "values": {"plasma_frequency_eV": 4.79, "rms_fermi_velocity_1e5_m_per_s": 7.35, "resistivity_times_mean_free_path_1e-16_ohm_m2": 17.0, "lowest_plasma_frequency_eV": 4.25, "highest_plasma_frequency_eV": 5.16, "resistivity_times_mean_free_path_along_best_axis_1e-16_ohm_m2": 14.6, "resistivity_times_mean_free_path_along_worst_axis_1e-16_ohm_m2": 21.3}, "structure": {"cell": {"a": 7.998, "b": 4.852, "c": 10.585, "beta": 111.78}, "sites": [["Mg", "2e", 0.0304, 0.25, 0.4259], ["Mg", "2e", 0.2457, 0.25, 0.0108], ["Mg", "2e", 0.3491, 0.25, 0.3374], ["Mg", "2e", 0.412, 0.25, 0.6363], ["Mg", "2e", 0.6509, 0.25, 0.2061], ["Mg", "2e", 0.8336, 0.25, 0.8336], ["Ag", "2e", 0.5436, 0.25, 0.9225], ["Ga", "2e", 0.1062, 0.25, 0.7229], ["Ga", "2e", 0.728, 0.25, 0.5262], ["Ga", "2e", 0.9598, 0.25, 0.1328]], "relaxed_in": "r²SCAN", "starting_structure": "a calculated one from the Alexandria database"}, "ground_state": {"method": "r²SCAN", "program": "dft", "energy_above_hull_meV_per_atom": 46, "magnetic_order": "none"}, "notes_on_the_results": {"notes": ["The plasma frequency is 5.16 eV along b, 4.92 at 21° from [101] and 4.25 at 4° from [10−1], with a root mean square of 4.79. On their own k-mesh, these sums have 0.31 states per eV and atom at the Fermi level.", "The resistivity times λ is 14.6 × 10⁻¹⁶ Ω m² along b, 16.5 at 16° from the normal to the bc plane and 21.3 at 16° from c, with a harmonic mean of 17.0."]}, "run_times": {"this_property": ["r²SCAN single point with band energies, 20 runs (20 atoms, 120 k-points): from 15 s (bands at 63 k-points) to 3.8 min (bands at 1,087 k-points) on 16 vCPUs, summing to 33 min.", "BoltzTraP2, band interpolation and Boltzmann transport, 4 runs (20 atoms): from 8 s (9 bands, 63 irreducible k-points) to 14 s (10 bands, 1,121 irreducible k-points) on 4 vCPUs (AMD EPYC), summing to 40 s.", "BoltzTraP2, band interpolation and Boltzmann transport, 2 runs (20 atoms, 10 bands): 29 s (3,186 irreducible k-points) and 3.5 min (8,696 irreducible k-points) on 32 vCPUs.", "Together these used 11 vCPU-hours."]}}